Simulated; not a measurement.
{"formula": "Fe4CoNi", "space_group": "C2/m", "property": "plasma frequency and Fermi velocity", "method": {"name": "r²SCAN", "program": "The DFT code and BoltzTraP2 26.3.1", "known_error": "In our tests on 28 metals, its plasma frequencies missed the measured ones by 13% in the median and were mostly too high, most of all in the magnets Fe and FeSn, at 1.7 and 2.6 times the measured."}, "notes": ["BoltzTraP2 interpolated the bands from 5930 irreducible k-points. The sums over the Fermi surface are at 300 K, without spin–orbit coupling. The plasma frequency is Drude's, unscreened. All electrons are taken to have one mean free path λ, which isn't calculated. Correlations that make electrons heavier are left out.", "These are the figures of the magnetic order that is given, and can change much with that order.", "The remaining notes are on the crystal's structure and ground state.", "r²SCAN puts the magnetic metals Cr, Fe and Co too low in energy beside many of their compounds, so one that has been made can seem unstable, most of all where that element is among its competing phases.", "r²SCAN can give a metal moments that are too large, or that the real one lacks, and can choose the wrong order."], "structure": {"cell": {"a": 9.08, "b": 2.877, "c": 5.581, "beta": 107.91}, "sites": [["Fe", "4i", 0.3343, 0, 0.6693], ["Fe", "4i", 0.3354, 0, 0.1658], ["Co", "2a", 0, 0, 0], ["Ni", "2c", 0, 0, 0.5]], "relaxed_in": "r²SCAN", "starting_structure": "a calculated one from the Alexandria database"}, "values": {"plasma_frequency_eV": 6.84, "rms_fermi_velocity_1e5_m_per_s": 5.34, "resistivity_times_mean_free_path_1e-16_ohm_m2": 7.82, "lowest_plasma_frequency_eV": 6.67, "highest_plasma_frequency_eV": 7.03, "resistivity_times_mean_free_path_along_best_axis_1e-16_ohm_m2": 6.4, "resistivity_times_mean_free_path_along_worst_axis_1e-16_ohm_m2": 9.67, "spin_polarisation_of_current_percent": 68}, "ground_state": {"method": "r²SCAN", "program": "dft", "energy_above_hull_meV_per_atom": 29, "magnetic_order": "ferromagnetic"}, "notes_on_the_results": {"notes": ["The plasma frequency is 7.03 eV along b, 6.80 along c and 6.67 normal to the bc plane, with a root mean square of 6.84.", "The resistivity times λ is 6.40 × 10⁻¹⁶ Ω m² along b, 8.08 at 3° from c and 9.67 at 3° from the normal to the bc plane, with a harmonic mean of 7.82.", "The mean plasma frequency is 6.26 eV for the majority spin and 2.76 eV for the minority spin, which add in squares. In these sums the two spins have 0.13 and 0.59 states per eV and atom, with root-mean-square velocities of 11.4 and 2.38 × 10⁵ m/s. With one relaxation time, the current's spin polarisation is 68%, in favour of the majority spin."]}, "run_times": {"this_property": ["r²SCAN single point with band energies, 21 runs (6 atoms, 1,152 k-points, spin-polarised): from 12 s (bands at 539 k-points) to 39 s (bands at 538 k-points) on 16 vCPUs, summing to 7.2 min.", "BoltzTraP2, band interpolation and Boltzmann transport, 3 runs (6 atoms): from 36 s (11 bands, 826 irreducible k-points) to 51 s (12 bands, 2,153 irreducible k-points) on 4 vCPUs (AMD EPYC), summing to 2.1 min.", "BoltzTraP2, band interpolation and Boltzmann transport (6 atoms, 11 bands, 5,930 irreducible k-points): 3.0 min on 32 vCPUs (AMD EPYC).", "Together these used 3.7 vCPU-hours."]}}